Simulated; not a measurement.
{"formula": "Ba2Co(OH)6", "space_group": "P2_1/c", "property": "phonon spectrum", "method": {"name": "harmonic phonons by finite displacements in r²SCAN+U", "program": "The DFT code for the forces and phonopy 4.13 for the interpolation, with our own scripts for the force constants and sums", "known_error": "In our tests of r²SCAN on magnetic insulators, mostly with a U, the highest optical frequency at Γ, without any longitudinal shift, was typically 1% from the measured one and at worst 35% (17 crystals), and the entropy, which lacks the spins' part, up to 22% too low (4)."}, "notes": ["The force constants are from frozen waves at 8 distinct wavevectors, on a superlattice that is at least 11 Å across.", "The LO–TO splitting is from Born charges and ε∞ found by perturbation theory with PBEsol+U, on the crystal as relaxed in PBEsol+U, with a U of 3.32 eV on Co, so the longitudinal modes and the highest frequency are less sure than the rest.", "The optical frequencies at Γ are without the shift of the longitudinal modes.", "The sums over the modes are given whether or not the crystal survives to each temperature, and leave out anharmonicity, thermal expansion and the spins' part.", "An instability between the calculated wavevectors could be missed, as could a weak one to a uniform strain.", "The Debye temperature is that of a Debye spectrum with the same mean frequency, and can lie far from the usual one, which rests on the sound waves.", "The dispersion's lines are in the reciprocal axes of the conventional cell, and run from Γ up to the wave that doubles the primitive cell. A point with * is interpolated, which is least sure for the lowest branches, and can make a real mode imaginary. At ζ = 0 the longitudinal modes have their shift for that direction.", "Wavevectors q are in the reciprocal axes of the conventional cell.", "The remaining notes are on the crystal's structure and ground state.", "In our tests on oxides, the gap in r²SCAN with a U missed measured ones by 0.5 eV on average, and was about as often too wide as too narrow.", "r²SCAN+U can choose the wrong magnetic order, or give one to a crystal that really has none."], "values": {"has_imaginary_modes": false, "highest_frequency_cm-1": 3735, "optical_frequencies_at_gamma_cm-1": [64, 73, 81, 82, 86, 87, 95, 98, 116, 116, 118, 130, 133, 138, 140, 157, 164, 164, 169, 172, 176, 189, 199, 212, 212, 218, 220, 225, 229, 230, 243, 244, 259, 264, 274, 276, 276, 286, 287, 290, 299, 304, 318, 326, 327, 340, 342, 386, 387, 396, 404, 585, 596, 616, 625, 631, 641, 672, 685, 689, 690, 699, 703, 727, 730, 736, 749, 794, 806, 831, 835, 873, 891, 909, 920, 3656, 3658, 3661, 3662, 3696, 3697, 3698, 3698, 3710, 3711, 3711, 3711], "highest_longitudinal_frequency_at_gamma_cm-1": 3735, "frequencies_at_zone_boundary_cm-1": {"q = (0, 0, 1/2)": [42, 42, 50, 50, 75, 75, 86, 86, 88, 88, 93, 93, 120, 120, 131, 131, 152, 152, 161, 161, 167, 167, 181, 181, 194, 194, 213, 213, 221, 221, 228, 228, 247, 247, 252, 252, 268, 268, 277, 277, 288, 288, 303, 303, 316, 316, 318, 318, 366, 366, 386, 386, 405, 405, 593, 593, 620, 620, 638, 638, 684, 684, 695, 695, 704, 704, 730, 730, 739, 739, 809, 809, 835, 835, 881, 881, 917, 917, 3657, 3657, 3664, 3664, 3697, 3697, 3699, 3699, 3710, 3710, 3712, 3712], "q = (1/2, 0, 0)": [44, 57, 59, 64, 73, 75, 79, 86, 87, 94, 96, 101, 108, 123, 132, 137, 142, 143, 149, 168, 173, 176, 182, 191, 194, 202, 213, 220, 220, 225, 228, 238, 242, 243, 249, 253, 256, 277, 278, 282, 293, 295, 296, 301, 308, 319, 321, 330, 341, 347, 398, 399, 404, 406, 594, 600, 602, 613, 620, 637, 649, 690, 693, 696, 706, 709, 731, 733, 740, 742, 805, 808, 845, 845, 867, 889, 914, 928, 3657, 3657, 3660, 3665, 3696, 3696, 3697, 3698, 3711, 3712, 3712, 3718], "q = (0, 1/2, 0)": [48, 48, 57, 57, 74, 74, 84, 84, 92, 92, 97, 97, 116, 116, 129, 129, 152, 152, 153, 153, 176, 176, 186, 186, 192, 192, 205, 205, 219, 219, 243, 243, 247, 247, 253, 253, 270, 270, 272, 272, 294, 294, 302, 302, 308, 308, 320, 320, 342, 342, 402, 402, 407, 407, 591, 591, 617, 617, 640, 640, 668, 668, 689, 689, 709, 709, 733, 733, 751, 751, 792, 792, 841, 841, 882, 882, 920, 920, 3657, 3657, 3664, 3664, 3697, 3697, 3699, 3699, 3711, 3711, 3712, 3712], "q = (0, 1/2, 1/2)": [49, 49, 62, 62, 69, 69, 76, 76, 89, 89, 105, 105, 114, 114, 131, 131, 151, 151, 154, 154, 173, 173, 186, 186, 195, 195, 208, 208, 223, 223, 233, 233, 249, 249, 254, 254, 266, 266, 281, 281, 293, 293, 294, 294, 312, 312, 319, 319, 337, 337, 407, 407, 408, 408, 594, 594, 613, 613, 645, 645, 669, 669, 687, 687, 709, 709, 735, 735, 744, 744, 793, 793, 842, 842, 880, 880, 921, 921, 3657, 3657, 3664, 3664, 3697, 3697, 3699, 3699, 3711, 3711, 3711, 3711], "q = (1/2, 1/2, 0)": [50, 50, 66, 66, 71, 71, 78, 78, 90, 90, 104, 104, 117, 117, 131, 131, 147, 147, 161, 161, 176, 176, 186, 186, 204, 204, 209, 209, 219, 219, 233, 233, 247, 247, 257, 257, 261, 261, 280, 280, 291, 291, 304, 304, 314, 314, 326, 326, 348, 348, 387, 387, 407, 407, 588, 588, 612, 612, 620, 620, 672, 672, 677, 677, 717, 717, 737, 737, 745, 745, 808, 808, 842, 842, 879, 879, 922, 922, 3657, 3657, 3663, 3663, 3697, 3697, 3698, 3698, 3711, 3711, 3715, 3715], "q = (1/2, 1/2, 1/2)": [51, 51, 64, 64, 77, 77, 82, 82, 89, 89, 104, 104, 114, 114, 131, 131, 147, 147, 168, 168, 171, 171, 181, 181, 202, 202, 217, 217, 218, 218, 228, 228, 243, 243, 262, 262, 268, 268, 273, 273, 301, 301, 307, 307, 310, 310, 332, 332, 335, 335, 393, 393, 402, 402, 586, 586, 616, 616, 623, 623, 668, 668, 673, 673, 718, 718, 741, 741, 745, 745, 808, 808, 841, 841, 886, 886, 919, 919, 3657, 3657, 3663, 3663, 3696, 3696, 3697, 3697, 3712, 3712, 3714, 3714], "q = (1/2, 0, 1/2)": [54, 54, 66, 66, 73, 73, 80, 80, 88, 88, 98, 98, 121, 121, 130, 130, 144, 144, 155, 155, 178, 178, 188, 188, 197, 197, 217, 217, 222, 222, 230, 230, 243, 243, 252, 252, 262, 262, 282, 282, 288, 288, 304, 304, 317, 317, 327, 327, 347, 347, 393, 393, 404, 404, 594, 594, 613, 613, 630, 630, 667, 667, 695, 695, 705, 705, 733, 733, 742, 742, 804, 804, 843, 843, 885, 885, 920, 920, 3657, 3657, 3662, 3662, 3697, 3697, 3697, 3697, 3711, 3711, 3716, 3716]}, "dispersion_cm-1": {"(ζ, 0, 0)": {"ζ = 0": [0, 0, 0, 64, 73, 82, 83, 86, 87, 95, 98, 116, 116, 119, 133, 133, 140, 151, 157, 164, 169, 172, 176, 189, 199, 210, 212, 216, 218, 219, 225, 229, 243, 244, 252, 259, 264, 274, 276, 283, 287, 290, 299, 304, 316, 318, 327, 337, 340, 342, 387, 396, 396, 404, 585, 596, 616, 625, 631, 641, 685, 689, 690, 698, 699, 714, 727, 730, 736, 750, 796, 806, 831, 835, 878, 891, 909, 920, 3656, 3658, 3662, 3668, 3696, 3697, 3698, 3702, 3710, 3711, 3711, 3723], "ζ = 1/4*": [34, 41, 52, 61, 68, 81, 82, 84, 91, 91, 95, 101, 121, 122, 125, 134, 145, 150, 153, 159, 171, 178, 180, 190, 192, 209, 214, 215, 216, 217, 225, 234, 241, 246, 254, 254, 267, 273, 274, 283, 291, 295, 297, 305, 311, 316, 323, 331, 341, 350, 390, 399, 399, 407, 588, 598, 612, 620, 625, 643, 661, 688, 694, 695, 703, 713, 729, 736, 740, 741, 800, 805, 838, 842, 873, 890, 912, 924, 3656, 3657, 3661, 3667, 3697, 3697, 3697, 3699, 3711, 3711, 3714, 3717], "ζ = 1/2": [44, 57, 59, 64, 73, 75, 79, 86, 87, 94, 96, 101, 108, 123, 132, 137, 142, 143, 149, 168, 173, 176, 182, 191, 194, 202, 213, 220, 220, 225, 228, 238, 242, 243, 249, 253, 256, 277, 278, 282, 293, 295, 296, 301, 308, 319, 321, 330, 341, 347, 398, 399, 404, 406, 594, 600, 602, 613, 620, 637, 649, 690, 693, 696, 706, 709, 731, 733, 740, 742, 805, 808, 845, 845, 867, 889, 914, 928, 3657, 3657, 3660, 3665, 3696, 3696, 3697, 3698, 3711, 3712, 3712, 3718]}, "(0, ζ, 0)": {"ζ = 0": [0, 0, 0, 64, 73, 81, 82, 87, 89, 95, 98, 116, 116, 118, 130, 136, 138, 140, 164, 164, 164, 172, 176, 189, 195, 199, 212, 218, 219, 221, 225, 229, 230, 243, 244, 259, 265, 276, 276, 286, 287, 290, 299, 304, 318, 321, 326, 327, 341, 342, 386, 396, 404, 420, 585, 596, 616, 630, 631, 641, 672, 685, 689, 690, 703, 711, 730, 736, 744, 749, 794, 806, 831, 835, 873, 892, 909, 920, 3656, 3658, 3661, 3669, 3696, 3698, 3698, 3702, 3710, 3711, 3711, 3715], "ζ = 1/4*": [29, 32, 37, 65, 75, 79, 79, 86, 90, 94, 95, 107, 116, 118, 129, 131, 145, 146, 158, 159, 168, 179, 179, 186, 192, 198, 207, 211, 220, 220, 234, 237, 242, 243, 245, 258, 265, 274, 274, 281, 289, 293, 296, 308, 309, 317, 319, 330, 341, 342, 387, 403, 405, 416, 587, 595, 614, 625, 634, 643, 670, 673, 686, 696, 705, 711, 731, 735, 747, 751, 792, 799, 836, 839, 875, 888, 914, 921, 3656, 3658, 3662, 3667, 3696, 3697, 3698, 3701, 3710, 3711, 3711, 3714], "ζ = 1/2": [48, 48, 57, 57, 74, 74, 84, 84, 92, 92, 97, 97, 116, 116, 129, 129, 152, 152, 153, 153, 176, 176, 186, 186, 192, 192, 205, 205, 219, 219, 243, 243, 247, 247, 253, 253, 270, 270, 272, 272, 294, 294, 302, 302, 308, 308, 320, 320, 342, 342, 402, 402, 407, 407, 591, 591, 617, 617, 640, 640, 668, 668, 689, 689, 709, 709, 733, 733, 751, 751, 792, 792, 841, 841, 882, 882, 920, 920, 3657, 3657, 3664, 3664, 3697, 3697, 3699, 3699, 3711, 3711, 3712, 3712]}, "(0, 0, ζ)": {"ζ = 0": [0, 0, 0, 64, 73, 81, 82, 86, 87, 95, 98, 116, 116, 126, 131, 133, 140, 157, 161, 164, 169, 172, 176, 181, 189, 199, 212, 213, 218, 219, 225, 229, 230, 244, 257, 259, 264, 274, 276, 284, 287, 290, 299, 304, 318, 323, 326, 327, 340, 368, 387, 396, 397, 404, 585, 596, 620, 625, 631, 641, 685, 689, 689, 690, 699, 709, 727, 730, 736, 750, 806, 811, 831, 835, 878, 891, 909, 920, 3656, 3658, 3662, 3669, 3696, 3697, 3698, 3703, 3710, 3711, 3711, 3718], "ζ = 1/4*": [23, 26, 38, 59, 66, 82, 86, 86, 87, 95, 95, 106, 118, 124, 131, 132, 146, 154, 160, 164, 167, 173, 176, 180, 190, 202, 211, 213, 219, 220, 225, 229, 234, 244, 254, 260, 263, 275, 277, 280, 285, 293, 301, 303, 316, 317, 321, 323, 355, 368, 385, 394, 400, 405, 588, 596, 619, 623, 634, 640, 684, 687, 693, 693, 701, 707, 728, 730, 737, 746, 807, 810, 832, 835, 878, 887, 912, 920, 3656, 3658, 3662, 3667, 3696, 3697, 3698, 3702, 3710, 3711, 3711, 3716], "ζ = 1/2": [42, 42, 50, 50, 75, 75, 86, 86, 88, 88, 93, 93, 120, 120, 131, 131, 152, 152, 161, 161, 167, 167, 181, 181, 194, 194, 213, 213, 221, 221, 228, 228, 247, 247, 252, 252, 268, 268, 277, 277, 288, 288, 303, 303, 316, 316, 318, 318, 366, 366, 386, 386, 405, 405, 593, 593, 620, 620, 638, 638, 684, 684, 695, 695, 704, 704, 730, 730, 739, 739, 809, 809, 835, 835, 881, 881, 917, 917, 3657, 3657, 3664, 3664, 3697, 3697, 3699, 3699, 3710, 3710, 3712, 3712]}}, "density_of_states": {"bin_width_cm-1": 200, "percent_of_modes": [28, 29, 5, 16, 8, 0, 0, 0, 0, 0, 0, 0, 0, 0, 0, 0, 0, 0, 13]}, "mean_frequency_cm-1": 814, "mean_frequency_by_element_cm-1": {"Ba": 98, "Co": 188, "O": 332, "H": 1638}, "debye_temperature_of_the_mean_frequency_K": 1561, "widest_gap_cm-1": 2728, "branch_groups": [{"branches": 54, "range_cm-1": [0, 420], "kinetic_energy_percent": {"O": 63, "Ba": 22, "Co": 11}}, {"branches": 12, "range_cm-1": [585, 719], "kinetic_energy_percent": {"H": 95}}, {"branches": 4, "range_cm-1": [727, 751], "kinetic_energy_percent": {"H": 95}}, {"branches": 2, "range_cm-1": [791, 811], "kinetic_energy_percent": {"H": 95}}, {"branches": 2, "range_cm-1": [831, 845], "kinetic_energy_percent": {"H": 97}}, {"branches": 2, "range_cm-1": [867, 893], "kinetic_energy_percent": {"H": 97}}, {"branches": 2, "range_cm-1": [909, 928], "kinetic_energy_percent": {"H": 96}}, {"branches": 4, "range_cm-1": [3656, 3670], "kinetic_energy_percent": {"H": 94}}, {"branches": 8, "range_cm-1": [3696, 3735], "kinetic_energy_percent": {"H": 94}}], "zero_point_energy_meV_per_atom": 151.3, "vibrational_free_energy_meV_per_atom": {"50 K": 151, "100 K": 149, "200 K": 139, "298 K": 123, "600 K": 43, "1000 K": -111}, "vibrational_entropy_J_per_K_mol_atoms": {"50 K": 1.8, "100 K": 5.6, "200 K": 12.9, "298 K": 18.8, "600 K": 31.5, "1000 K": 42.0}, "isochoric_heat_capacity_J_per_K_mol_atoms": {"50 K": 3.4, "100 K": 7.9, "200 K": 13.2, "298 K": 16.1, "600 K": 19.8, "1000 K": 21.4}, "isochoric_specific_heat_at_298_K_J_per_g_K": 0.556, "mean_on_site_force_constant_N_per_m": {"Ba": 112, "Co": 165, "O": 330, "H": 275}, "rms_displacement_along_one_axis_at_298_K_Å": {"Ba": 0.106, "Co": 0.101, "O": 0.121, "H": 0.176}, "rms_displacement_along_one_axis_at_0_K_Å": {"Ba": 0.04, "Co": 0.046, "O": 0.069, "H": 0.142}, "rms_displacement_by_axis_at_298_K_Å": {"Ba": {"a": 0.108, "b": 0.11, "c": 0.104}, "Co": {"a": 0.104, "b": 0.105, "c": 0.097}, "O": {"a": 0.125, "b": 0.124, "c": 0.118}, "H": {"a": 0.173, "b": 0.183, "c": 0.167}}}, "structure": {"cell": {"a": 5.984, "b": 6.295, "c": 10.349, "beta": 124.94}, "sites": [["Ba", "4e", 0.2694, 0.0602, 0.7474], ["Co", "2a", 0, 0, 0], ["O", "4e", 0.1645, 0.0137, 0.2433], ["O", "4e", 0.2184, 0.7263, 0.0352], ["O", "4e", 0.3499, 0.2111, 0.0425], ["H", "4e", 0.2739, 0.1733, 0.4675], ["H", "4e", 0.3217, 0.5753, 0.8114], ["H", "4e", 0.3106, 0.7219, 0.9832]], "relaxed_in": "r²SCAN+U (U = 2.3 eV on Co)", "starting_structure": "a measured one from the Crystallography Open Database"}, "ground_state": {"method": "r²SCAN+U", "program": "dft", "energy_above_hull_meV_per_atom": 0, "magnetic_order": "antiferromagnetic"}, "notes_on_the_results": {"notes": ["The zone's boundary is listed only where a wave doubles the cell. The softest mode there has 74% of its kinetic energy on Ba and 16% on O, and moves the atoms mostly along b. Ba moves furthest.", "The forces are those of its calculated antiferromagnetic order at 0 K."]}, "run_times": {"this_property": ["r²SCAN+U single point, 214 runs (spin-polarised): from 15 s (30 atoms, 32 k-points) to 75 s (60 atoms, 16 k-points) on 16 vCPUs, summing to 2.3 h.", "PBEsol+U single point, 3 runs (30 atoms, spin-polarised): from 10 s (36 k-points) to 34 s (126 k-points) on 16 vCPUs (AMD EPYC), summing to 55 s.", "PBEsol+U search for the lowest filling of the orbitals (30 atoms, 8 k-points, spin-polarised, light settings): 26 s on 4 vCPUs (AMD EPYC).", "PBEsol+U relaxation (30 atoms, 36 k-points, spin-polarised, 8 steps): 28 s on 16 vCPUs (AMD EPYC).", "PBEsol+U single point with band energies, 2 runs (30 atoms, 126 k-points, spin-polarised): 35 s (bands at 45 k-points) and 44 s (bands at 141 k-points) on 16 vCPUs (AMD EPYC).", "PBEsol+U DFPT permittivity and Born charges with their ground state (30 atoms, 60 k-points, further k-points of its own for the field's response, spin-polarised): 4.5 min on 16 vCPUs (AMD EPYC).", "phonopy, phonon spectrum and thermal properties from given force constants (30 atoms): 10 s on 4 vCPUs (AMD EPYC).", "phonopy, phonon density of states from given force constants (30 atoms): 5 s on 4 vCPUs (AMD EPYC).", "phonopy, phonon dispersion from given force constants (30 atoms): 2 s on 4 vCPUs (AMD EPYC).", "Together these used 39 vCPU-hours."]}}